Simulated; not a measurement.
{"formula": "YRhF6", "space_group": "R-3", "property": "relaxed structure and formation energy", "method": {"name": "r²SCAN", "program": "dft", "known_error": "On oxides and halides in our tests, it missed measured formation enthalpies by 0.07 eV per atom and volumes by 1% on average. Its competing phases and elements may have used any of our builds. Put on one zero, their energies agreed within 0.13 meV per atom in nine of ten, but about one magnetic run in fifty ended in another state."}, "notes": ["A learned potential took the relaxation's first steps, and DFT finished it. No distortion of lower symmetry was looked for, except any that an order of spins or orbitals brings, so the crystal may be unstable against one.", "The hull is built from a list of measured and predicted phases of these elements, in the same method. Most of those were relaxed by a learned potential and then loosely by DFT, which in a few left the potential's cell as it was.", "In our tests the cohesive energies of 22 transition metals missed by 0.4 eV per atom on average, and a compound carries its elements' errors in proportion.", "The formation energy is relative to hcp Y (ferromagnetic in r²SCAN, unlike the real metal; the moments lower that metal by about 40 meV per Y atom), fcc Rh and F₂ molecules.", "Our list of phases has no other structure of this formula, so none was compared.", "In our tests on compounds of Rh, Ir, Pd, Pt or Au with oxygen or a halogen, the gap in r²SCAN was typically 30 to 50% narrower than HSE06's, which may itself be too wide."], "structure": {"cell": {"a": 5.273, "c": 14.603}, "sites": [["Y", "3a", 0, 0, 0], ["Rh", "3b", 0, 0, 0.5], ["F", "18f", 0.0213, 0.374, 0.2464]], "relaxed_in": "r²SCAN", "before_relaxation": {"source": "a calculated one from the Alexandria database", "space_group": "R-3", "cell": {"a": 5.432, "c": 14.723}, "sites": [["Y", "3a", 0, 0, 0], ["Rh", "3b", 0, 0, 0.5], ["F", "18f", 0.0195, 0.386, 0.2466]]}}, "values": {"formation_energy_eV_per_atom": -3.081, "energy_above_hull_meV_per_atom": 67, "cohesive_energy_eV_per_atom": 4.94, "band_gap_eV": 2.58, "gap_is_direct": false, "least_direct_gap_eV": 2.6, "density_g_per_cm3": 4.33, "volume_Å3_per_atom": 14.65, "magnetic_order": "none", "dimensions_of_bonding": 3, "is_polar": false, "nearest_neighbours_Å": {"Rh–F": 1.98, "Y–F": 2.18}, "neighbours": {"Y": "6 F at 2.18 Å [YF₆ octahedron]", "Rh": "6 F at 1.98 Å [RhF₆ octahedron]", "F": "1 Rh at 1.98 Å and 1 Y at 2.18 Å"}, "shortest_distances_of_other_pairs_Å": {"Y–Rh": 3.9}, "lowest_mixture_of_other_formulas": [{"formula": "RhF3", "space_group": "R-3c", "share_of_atoms": 0.5, "formation_energy_eV_per_atom": -1.811, "structure_is_from": "the Materials Project"}, {"formula": "YF3", "space_group": "Pnma", "share_of_atoms": 0.5, "formation_energy_eV_per_atom": -4.486, "structure_is_from": "the Materials Project"}], "energy_above_that_mixture_meV_per_atom": 67}, "notes_on_the_results": {"notes": ["Through its 6 F, Y shares corners with 6 Rh. Through its 6 F, Rh shares corners with 6 Y.", "No moments survive from a start with parallel spins.", "The band gap is indirect, from the zone-boundary point k = (0, 0, 1.5) to the zone-boundary point k = (0, 0.5, 1). The least direct gap lies at the zone-boundary point k = (0, 0.5, 1). Here k is in the reciprocal axes of the conventional cell."]}, "run_times": {"relaxation_and_ground_state": ["The learned potential PET-MAD, first guess at the structure, which DFT may not use (8 atoms): 10 s on 4 vCPUs (Intel Xeon).", "r²SCAN single point, 2 runs (8 atoms): 13 s (98 k-points, spin-polarised) and 13 s (7×7×7 k-mesh) on 4 vCPUs (AMD EPYC).", "r²SCAN relaxation (8 atoms, 98 k-points, 8 steps): 12 s on 4 vCPUs (AMD EPYC).", "r²SCAN single point with band energies, 2 runs (8 atoms, 98 k-points): 10 s (bands at 50 k-points) and 13 s (bands at 92 k-points) on 4 vCPUs (AMD EPYC).", "Together these used 4.7 vCPU-minutes."]}}